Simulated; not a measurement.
{"formula": "Tl2Cu3RhF12", "space_group": "C2/m", "property": "electric field gradients and quadrupole couplings", "method": {"name": "r²SCAN+U (U = 3 eV on Cu)", "program": "dft", "known_error": "In our tests on 74 crystals, none a known magnet or with a U, 83 quadrupole couplings lay typically 10% from the measured ones, but small ones can be far off, and in four salts with nearly degenerate d orbitals Fe's Mössbauer splittings were mostly 1.6 to 3 times too large."}, "notes": ["The gradients are for atoms at rest. Vzz is the tensor's principal value of largest size. A coupling is the size of eQVzz/h, for the isotope's tabulated quadrupole moment Q (Stone, IAEA, INDC(NDS)-0833, 2021). A site's number counts its element's sites in the structure's order.", "Spin–orbit coupling is left out, which can move the gradients at and beside Tl. In our tests it moved some heavy elements' by next to nothing, and Bi's in Bi₂Se₃ by over half.", "We haven't compared a gradient at Tl with measurement, so the known error doesn't cover it.", "The gradients are those of the magnetic state, whose order, uneven filling of the orbitals or slight distortion can give a site a gradient or an asymmetry that the structure's symmetry forbids. Where it makes a site's atoms differ, the largest is given. An NQR line leaves out the hyperfine field of that order, which would split it.", "The remaining notes are on the crystal's structure and ground state.", "The magnetic orders were compared without spin–orbit coupling, which is strong on Rh, and can change which is lowest.", "r²SCAN+U can choose the wrong magnetic order, or give one to a crystal that really has none.", "Where Cu is beyond divalent, the gap and the moments can be false: r²SCAN with a U gave both to LaCuO₃, whose films are paramagnetic metals (Wang et al., arXiv:2504.07369, 2025)."], "caution": "The crystal's structure or ground state is in some doubt; see the notes after the results.", "structure": {"cell": {"a": 12.157, "b": 7.09, "c": 7.796, "beta": 122.4}, "sites": [["Tl", "4i", 0.3619, 0, 0.697], ["Cu", "2a", 0, 0, 0], ["Cu", "4e", 0.25, 0.25, 0], ["Rh", "2c", 0, 0, 0.5], ["F", "4i", 0.077, 0, 0.3353], ["F", "4i", 0.3188, 0, 0.0479], ["F", "8j", 0.1242, 0.1894, 0.6596], ["F", "8j", 0.1243, 0.1951, 0.0664]], "relaxed_in": "r²SCAN+U (U = 3 eV on Cu)", "starting_structure": "a calculated one from the Alexandria database"}, "values": {"sites": {"Tl": {"Vzz_1e21_V_per_m2": 2.84, "asymmetry": 0.08}, "Cu1": {"Vzz_1e21_V_per_m2": -23.4, "asymmetry": 0.04, "Vzz_axis": "at 89° to its shortest bond (to F)", "isotope": "63Cu", "quadrupole_coupling_size_MHz": 124, "highest_NQR_line_MHz": 62.1}, "Cu2": {"Vzz_1e21_V_per_m2": -22.0, "asymmetry": 0.11, "Vzz_axis": "at 89° to its shortest bond (to F)", "isotope": "63Cu", "quadrupole_coupling_size_MHz": 117, "highest_NQR_line_MHz": 58.7}, "Rh": {"Vzz_1e21_V_per_m2": -25.8, "asymmetry": 0.13}, "F1": {"Vzz_1e21_V_per_m2": 17.2, "asymmetry": 0.21}, "F2": {"Vzz_1e21_V_per_m2": 10.5, "asymmetry": 0.45}, "F3": {"Vzz_1e21_V_per_m2": 15.4, "asymmetry": 0.37}, "F4": {"Vzz_1e21_V_per_m2": 10.8, "asymmetry": 0.65}}}, "ground_state": {"method": "r²SCAN+U", "program": "dft", "energy_above_hull_meV_per_atom": 26, "magnetic_order": "ferrimagnetic"}, "notes_on_the_results": {"notes": ["By Löwdin's projections, Cu1's d orbitals hold 9.14 electrons, and dxy + dx²−y² − (dxz + dyz)/2 − dz² is −0.77, with z along the axis of Vzz; Cu2's d orbitals hold 9.15 electrons, and dxy + dx²−y² − (dxz + dyz)/2 − dz² is −0.77, with z along the axis of Vzz. These counts move charge from anions to cations, so they compare only between sites with like neighbours, and to about 0.03 electron. A positive imbalance makes Vzz more positive, but uneven p orbitals, which aren't counted, often outweigh it.", "The remaining notes are on the crystal's structure and ground state.", "The crystal's relaxation began in space group R-3m with 18 atoms in the primitive cell, and didn't keep that symmetry.", "The electrons with a U may settle in several states, and this is the lowest that a search found in this cell.", "The crystal has moments on Rh, which has no U, and in our tests on such compounds the gap in r²SCAN+U was typically a third of HSE06's."]}, "run_times": {"this_property": ["r²SCAN+U single point with electric field gradients (18 atoms, 200 k-points, spin-polarised): 79 s on 16 vCPUs (Intel Xeon).", "r²SCAN+U single point (18 atoms, 200 k-points, spin-polarised): 1.7 min on 16 vCPUs (Intel Xeon).", "Together these used 48 vCPU-minutes."]}}